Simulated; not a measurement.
{"formula": "Ba2CoRhGa6", "space_group": "R-3m", "property": "relaxed structure and formation energy", "method": {"name": "r²SCAN", "program": "dft", "known_error": "On magnetic metals in our tests, it missed measured formation enthalpies by 0.08 eV per atom and volumes by 2% on average. Its competing phases and elements may have used any of our builds. Put on one zero, their energies agreed within 0.13 meV per atom in nine of ten, but about one magnetic run in fifty ended in another state."}, "notes": ["A learned potential took the relaxation's first steps, and DFT finished it. No distortion of lower symmetry was looked for, except any that an order of spins or orbitals brings, so the crystal may be unstable against one.", "The hull is built from a list of measured and predicted phases of these elements, in the same method. Most of those were relaxed by a learned potential and then loosely by DFT, which in a few left the potential's cell as it was.", "In our tests the cohesive energies of 22 transition metals missed by 0.4 eV per atom on average, and a compound carries its elements' errors in proportion.", "The states at the Fermi level are averaged over about 0.1 eV.", "Our list of phases has no other structure of this formula, so none was compared.", "r²SCAN puts the magnetic metals Cr, Fe and Co too low in energy beside many of their compounds, so one that has been made can seem unstable, most of all where that element is among its competing phases. In our tests, the formation energies of CoSb, Co₂P, Zr₂Co, HfCo₂, FeGe, FeSi and Cr₃Si lay about 0.1 to 0.2 eV per atom above measured ones, but those of Pt's alloys with Cr or Fe (CrPt₃, FePt, FePt₃ and Fe₃Pt) lay about as far below.", "r²SCAN can give a metal moments that are too large, or that the real one lacks, and can choose the wrong order."], "values": {"formation_energy_eV_per_atom": -0.504, "energy_above_hull_meV_per_atom": 33, "cohesive_energy_eV_per_atom": 3.63, "band_gap_eV": 0.0, "states_at_fermi_level_per_eV_per_atom": 0.46, "unenhanced_sommerfeld_coefficient_mJ_per_K2_per_mol_of_atoms": 1.08, "density_g_per_cm3": 6.72, "volume_Å3_per_atom": 21.13, "magnetic_order": "antiferromagnetic", "kind_of_order_is_decided_in_this_method": true, "net_moment_μB_per_formula_unit": 0.0, "dimensions_of_bonding": 3, "is_polar": false, "nearest_neighbours_Å": {"Co–Ga": 2.35, "Rh–Ga": 2.52, "Ba–Ga": 3.44}, "neighbours": {"Ba": "12 Ga (6 at 3.44, 3 at 3.45 and 3 at 3.51 Å), 1 Co at 3.70 Å, 3 Rh at 3.81 Å and 3 Ba at 4.04 Å", "Co": "6 Ga at 2.35 Å", "Rh": "6 Ga at 2.52 Å", "Ga": "1 Co at 2.35 Å, 1 Rh at 2.52 Å, 4 Ga (2 at 2.77 and 2 at 2.90 Å) and 4 Ba (2 at 3.44, 1 at 3.45 and 1 at 3.51 Å)"}, "lowest_mixture_of_other_formulas": [{"formula": "BaGa4", "space_group": "I4/mmm", "share_of_atoms": 0.375, "formation_energy_eV_per_atom": -0.509, "structure_is_from": "the Materials Project"}, {"formula": "BaRh2Ga3", "space_group": "Cmcm", "share_of_atoms": 0.3, "formation_energy_eV_per_atom": -0.721, "structure_is_from": "OQMD"}, {"formula": "BaGa2", "space_group": "P6/mmm", "share_of_atoms": 0.225, "formation_energy_eV_per_atom": -0.577, "structure_is_from": "the Materials Project"}, {"formula": "Co", "share_of_atoms": 0.1}], "energy_above_that_mixture_meV_per_atom": 33}, "structure": {"cell": {"a": 6.459, "c": 17.547}, "sites": [["Ba", "6c", 0, 0, 0.2108], ["Co", "3a", 0, 0, 0], ["Rh", "3b", 0, 0, 0.5], ["Ga", "18h", 0.1429, 0.8571, 0.6107]], "relaxed_in": "r²SCAN", "before_relaxation": {"source": "a calculated one from the Alexandria database", "space_group": "R-3m", "cell": {"a": 6.559, "c": 17.522}, "sites": [["Ba", "6c", 0, 0, 0.2155], ["Co", "3a", 0, 0, 0], ["Rh", "3b", 0, 0, 0.5], ["Ga", "18h", 0.1465, 0.8535, 0.6081]]}}, "notes_on_the_results": {"notes": ["The formation energy is relative to bcc Ba, ferromagnetic fcc Co (lower in r²SCAN than its usual form), fcc Rh and α-Ga."]}, "run_times": {"relaxation_and_ground_state": ["The learned potential PET-OMat, first guess at the structure, which DFT may not use (10 atoms): 9 s on 4 vCPUs (Intel Xeon).", "r²SCAN single point, 4 runs (10 atoms): from 10 s (196 k-points, light settings) to 17 s (196 k-points, spin-polarised, light settings) on 4 vCPUs (AMD EPYC), summing to 54 s.", "r²SCAN single point, 6 runs (spin-polarised): from 12 s (20 atoms, 98 k-points, light settings) to 65 s (20 atoms, 216 k-points) on 16 vCPUs (AMD EPYC), summing to 2.6 min.", "r²SCAN relaxation, 2 runs (spin-polarised): 27 s (10 atoms, 6×6×6 k-mesh, 7 steps) and 81 s (20 atoms, 216 k-points, 6 steps) on 16 vCPUs (AMD EPYC).", "r²SCAN single point with band energies (20 atoms, 216 k-points, bands at 180 k-points, spin-polarised): 75 s on 16 vCPUs (AMD EPYC).", "Together these used 94 vCPU-minutes."]}}